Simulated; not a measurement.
{"formula": "NaPdGaO4", "space_group": "Imma", "property": "refractive index and optical absorption", "method": {"name": "r²SCAN by independent particles, moved to HSE06's gap, without excitons, local fields, phonons or spin–orbit coupling", "program": "dft", "known_error": "In our tests on 54 crystals with direct gaps over 1.2 eV, it missed the refractive index measured below the gap by 3% on average, while Abbe numbers were about a quarter too high, and absorption near the edge was often only half the measured."}, "notes": ["If this gap lies between the filled and the empty d levels of Pd, excitations within that shell can absorb light far below it.", "The onsets share the error of HSE06's gap. We have no test on such crystals, and in our tests on nine compounds of Pd, Pt or Ir without moments, none an oxide, fluoride or chloride, HSE06 missed the measured gap by 0.3 eV on average, either way.", "Coordinates of k are in the reciprocal axes of the conventional cell.", "The remaining notes are on the crystal's structure and ground state.", "In our tests on compounds of Rh, Ir, Pd, Pt or Au with oxygen or a halogen, the gap in r²SCAN was typically 30 to 50% narrower than HSE06's, which may itself be too wide."], "structure": {"cell": {"a": 5.98, "b": 6.214, "c": 8.719}, "sites": [["Na", "4e", 0, 0.25, 0.6378], ["Pd", "4a", 0, 0, 0], ["Ga", "4c", 0.25, 0.25, 0.25], ["O", "8h", 0, 0.0402, 0.2305], ["O", "8i", 0.2152, 0.25, 0.0177]], "relaxed_in": "r²SCAN", "starting_structure": "a guess, made by putting other elements into another crystal's structure, and relaxing or resizing it with learned potentials"}, "values": {"refractive_index_at_long_wavelengths": 2.24, "electronic_permittivity": 5.03, "refractive_index_at_589_nm": 2.37, "refractive_index_at_589_nm_by_polarisation": {"along a": 2.2, "along b": 2.52, "along c": 2.37}, "birefringence_at_long_wavelengths": 0.273, "birefringence_at_589_nm": 0.328, "abbe_number": 13, "onset_of_direct_absorption_at_1_per_μm_eV": 3.26, "onset_above_band_gap_eV": 0.6, "onset_of_direct_absorption_at_10_per_μm_eV": 3.82, "direct_absorption_at_589_nm_per_μm": 0, "efficiency_of_an_ideal_solar_cell_0.5_μm_thick_by_direct_absorption_percent": 2.0}, "ground_state": {"method": "r²SCAN", "program": "dft", "energy_above_hull_meV_per_atom": 5, "magnetic_order": "none"}, "notes_on_the_results": {"notes": ["Every transition is moved up by 1.33 eV, which makes the least direct gap 3.10 eV, as in HSE06. The band gap in HSE06 is 2.66 eV, and without phonons nothing is absorbed between the two.", "The transition across r²SCAN's least direct gap, at the zone-boundary point k = (0.5, 0, 0.5), is forbidden or nearly so: its Kane energy 2|p|²/m is under 0.01 eV. The first transition at that point whose mean Kane energy is 1 eV or more lies 2.47 eV higher.", "The polarisations' onsets lie close together: their spread, from where one reaches 1 per μm to where all do, is 0.04 eV.", "Up to 10 eV, the mean ε₂, smoothed by 0.1 eV, has peaks of 10 at 5.0 eV and 8.2 at 5.6 eV.", "Sunlight (AM1.5G) offers 4.4 mA/cm² above the band gap of 2.66 eV, of which a film 500 nm thick on a mirror, with no reflection at its front, absorbs 1.0 by direct transitions. With only the radiative loss of a perfect absorber with that gap, a film's efficiency would be 2.0%. With so indirect a gap a real film also absorbs with a phonon's help, as silicon does, and could be far more efficient."]}, "run_times": {"this_property": ["HSE06 single point with band energies (14 atoms, 5×5×5 k-mesh, bands at 8 k-points): 21 s on 16 vCPUs (AMD EPYC).", "r²SCAN single point with independent-particle optics (14 atoms, 5×5×5 k-mesh, 112 bands, k·p interpolation between the k-points): 61 s on 4 vCPUs (Intel Xeon).", "r²SCAN single point with independent-particle optics (14 atoms, 5×5×5 k-mesh, 1 k-point for the optics, 30 empty bands): 16 s on 4 vCPUs (Intel Xeon).", "Together these used 11 vCPU-minutes."]}}